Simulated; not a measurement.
{"material": "amorphous As₄₁S₅₉", "family": "infrared chalcogenide glasses", "design": {"base": "As", "second": "S", "second_percent": 59, "third": null, "third_percent": 0, "fourth": null, "fourth_percent": 0}, "nominal_atomic_percent": {"As": 41.0, "S": 59.0}, "method": "One cell of this glass, which learned potentials quenched from the melt and DFT then relaxed. One cell's values scatter about the glass's. The melts were cooled under a load, which was chosen to bring six trial glasses near their measured densities. So fast a quench leaves more disorder than a real glass has, and the composition may really crystallise or unmix. VASP then calculated the cells in r²SCAN+rVV10 at one k-point, without spin. A cell counts as relaxed if no force is over 0.15 eV/Å. A learned potential proposes how the ions follow a strain or a field, and directions in which it slides are pinned. That can leave one cell's modulus a fifth too high. The moduli are Voigt's averages, an upper bound. Neighbours are counted within 0.4 Å of the sum of their covalent radii but not across four-membered rings, and their means are over the atoms. The mean bond length averages each kind of bond's median. The formation energy is from the elements' crystals and molecules, whose runs had their own cutoff and k-meshes, with no correction. The electrons' responses are plain r²SCAN's. The spectrum is of independent electrons on a finer mesh, with the empty bands raised by HSE06's shift. Tauc's line is fitted where α is 100,000 to 400,000 per cm. The index is at 1550 nm, from that spectrum alone. The index leaves out the defects' absorption, below the Tauc gap or under 0.25 eV in r²SCAN. A nearly gapless cell's index can be a fifth from the others'.", "check_against_measurements": {"summary": "Against measurements on chalcogenide films and glasses, this method's mean error, and its root-mean-square error in a change, were: density 3% low and 4% (32 cases, and 1 with no value); Young's modulus 14% low and 20% (32 cases); index 7% high and 11% (18 cases); dielectric constant κ 4% high and 24% (8 cases, and 2 with no value); Tauc gap 22% low and 29% (27 cases). Over amorphous materials of all sorts, they were 1% high and 2% for 50 bond lengths, and 1% high and 13% for 53 coordination numbers. Between like materials the Tauc gap did no better than predicting no change. There were too few cases to judge dielectric constant κ. No formation energy or thermal conductivity was compared.", "properties": {"density": {"bar": "met", "least_change_taken_as_resolved": "10%"}, "Young's modulus": {"bar": "missed, with an error in a change of 20%, against a bar of 13% and 44% for predicting no change", "least_change_taken_as_resolved": "22%"}, "refractive index": {"bar": "missed, with an error in a change of 11%, against a bar of 3.5% and 22% for predicting no change", "least_change_taken_as_resolved": "13%"}, "mean bond length": {"bar": "missed, with an error in a change of 2.7% among films, against a bar of 2% and 22% for predicting no change", "least_change_taken_as_resolved": "4%"}, "mean coordination number": {"bar": "missed, with an error in a change of 13% (15% among films), against a bar of 10% and 69% for predicting no change", "least_change_taken_as_resolved": "17%"}}, "failed": {"Tauc gap, between like materials": "an error in a change of 29%, against a bar of 9% and 24% for predicting no change"}}, "atoms_in_the_cell": {"As": 42, "S": 60}, "density_g_per_cm3": 3.129, "youngs_modulus_gpa": 9.486, "mean_coordination": 2.392, "mean_bond_length_angstrom": 2.289, "formation_energy_ev_per_atom": -0.056, "static_dielectric_constant": 10.584, "refractive_index": 2.501, "tauc_gap_ev": 2.014, "bulk_modulus_gpa": 10.844, "shear_modulus_gpa": 3.502, "electronic_dielectric_constant": 6.105, "hse06_gap_between_levels_at_gamma_ev": 1.66, "failures": [], "structure_from_the_learned_potential": {"cubic_cell_side_angstrom": 13.816, "positions_angstrom": {"As": [[6.128, 6.315, 6.893], [10.832, 5.647, 12.135], [8.997, 5.382, 5.899], [10.013, 12.543, 3.874], [0.564, 13.085, 13.69], [5.246, 12.277, 9.98], [12.507, 2.075, 0.091], [9.751, 10.083, 4.24], [6.759, 0.816, 0.427], [1.747, 1.313, 7.135], [6.996, 7.627, 13.191], [1.555, 13.251, 3.562], [3.006, 5.858, 4.994], [6.18, 11.237, 13.132], [1.662, 10.161, 10.358], [6.147, 9.333, 8.303], [3.362, 10.667, 4.817], [10.315, 11.854, 12.595], [1.594, 8.451, 3.005], [3.986, 1.083, 11.387], [7.979, 0.996, 5.584], [2.091, 8.243, 7.366], [8.626, 6.329, 9.302], [13.315, 9.854, 13.195], [6.475, 4.319, 0.323], [12.914, 11.251, 7.54], [5.158, 13.474, 4.8], [7.105, 2.454, 11.106], [1.675, 2.111, 11.861], [10.257, 2.503, 9.667], [2.262, 4.399, 0.871], [10.531, 4.324, 1.95], [1.493, 7.461, 13.046], [12.754, 0.143, 9.817], [13.282, 6.487, 10.4], [7.545, 5.921, 2.951], [12.863, 3.132, 7.15], [8.857, 9.81, 9.948], [8.977, 9.806, 1.151], [13.386, 7.759, 6.85], [13.492, 2.675, 2.28], [13.525, 11.581, 3.139]], "S": [[6.128, 0.386, 6.744], [11.178, 1.595, 7.811], [13.179, 7.69, 0.085], [2.001, 9.557, 13.483], [13.369, 9.6, 10.933], [1.794, 1.193, 0.141], [8.162, 1.704, 9.23], [3.015, 11.701, 2.805], [6.454, 5.66, 9.033], [10.77, 9.688, 12.772], [4.341, 11.313, 11.84], [3.751, 8.653, 3.716], [6.915, 4.446, 5.799], [11.62, 12.099, 9.197], [11.688, 3.17, 3.514], [8.533, 3.839, 2.868], [2.287, 8.061, 9.58], [0.453, 13.012, 11.451], [2.009, 12.964, 5.703], [5.579, 5.095, 2.278], [6.759, 8.965, 10.469], [0.698, 2.967, 8.621], [5.035, 2.669, 10.191], [3.283, 2.594, 5.891], [12.357, 13.691, 0.703], [7.153, 0.385, 12.047], [2.659, 6.038, 7.237], [9.074, 12.064, 0.701], [13.061, 6.022, 8.178], [0.061, 4.718, 1.345], [11.216, 7.353, 10.732], [8.789, 5.124, 11.229], [2.755, 6.603, 0.921], [7.047, 0.322, 3.635], [2.138, 3.757, 4.659], [12.47, 4.432, 11.085], [7.792, 9.942, 3.13], [8.403, 6.719, 0.964], [5.561, 11.253, 5.031], [10.34, 2.686, 0.364], [8.095, 7.416, 6.403], [8.693, 11.796, 10.94], [9.774, 4.876, 7.946], [2.34, 4.222, 12.407], [3.446, 13.595, 9.596], [5.426, 12.849, 0.863], [4.469, 10.809, 8.44], [9.29, 12.966, 5.965], [1.213, 11.159, 8.34], [12.167, 12.592, 4.612], [1.029, 6.607, 4.236], [5.656, 9.209, 0.437], [12.037, 9.216, 7.96], [10.882, 9.48, 2.363], [7.962, 10.637, 8.001], [5.539, 5.899, 12.76], [11.115, 0.894, 11.141], [0.385, 9.854, 4.471], [5.102, 2.487, 0.169], [13.743, 1.486, 5.861]]}}, "structure_relaxed_by_dft": {"cubic_cell_side_angstrom": 13.909, "positions_angstrom": {"As": [[6.173, 6.734, 6.931], [10.916, 5.632, 12.337], [9.033, 5.507, 6.125], [10.46, 12.622, 3.794], [0.553, 13.108, 13.794], [5.253, 12.475, 10.081], [12.505, 1.973, 0.207], [10.054, 10.202, 4.321], [6.619, 1.269, 0.499], [1.435, 1.419, 7.574], [7.503, 7.15, 12.859], [1.573, 13.444, 3.725], [3.212, 5.74, 5.327], [6.266, 11.957, 13.295], [1.854, 10.051, 10.656], [6.363, 9.665, 8.275], [3.327, 10.756, 4.731], [10.387, 12.023, 12.782], [1.736, 8.212, 3.087], [3.911, 1.134, 11.392], [8.367, 0.907, 5.461], [2.082, 8.318, 7.569], [8.527, 6.482, 9.378], [13.096, 9.973, 12.984], [6.375, 4.416, 0.388], [13.093, 11.381, 7.524], [5.499, 13.553, 4.654], [7.069, 2.553, 10.955], [1.549, 2.016, 11.856], [10.116, 2.328, 9.845], [1.983, 4.401, 0.722], [10.497, 4.202, 2.034], [1.28, 7.411, 12.918], [12.756, 0.03, 9.93], [13.283, 6.328, 10.344], [7.599, 5.988, 2.951], [12.686, 3.179, 7.143], [9.065, 10.172, 9.946], [8.485, 10.051, 1.079], [13.537, 7.757, 6.864], [13.531, 2.799, 2.342], [13.252, 10.563, 2.821]], "S": [[6.52, 0.248, 6.602], [11.157, 1.567, 7.998], [13.278, 8.013, 0.209], [2.408, 9.309, 12.918], [13.574, 9.39, 10.826], [1.683, 1.219, 0.072], [8.113, 1.368, 9.29], [2.775, 11.845, 2.749], [6.321, 5.958, 9.066], [10.815, 9.806, 12.802], [4.435, 11.555, 12.02], [3.837, 8.692, 3.787], [6.886, 4.843, 5.738], [11.771, 12.015, 9.371], [11.739, 3.161, 3.62], [8.478, 3.855, 2.98], [2.552, 8.06, 9.767], [0.294, 12.928, 11.591], [2.282, 13.256, 5.698], [5.564, 5.351, 2.312], [7.026, 9.131, 10.389], [0.461, 3.275, 8.599], [4.914, 2.767, 10.224], [3.313, 2.461, 6.61], [12.489, 13.679, 0.842], [7.168, 0.696, 12.245], [2.59, 5.991, 7.472], [9.059, 12.241, 0.769], [12.686, 6.139, 8.181], [13.688, 4.788, 1.202], [11.366, 7.377, 11.042], [8.635, 5.392, 11.501], [2.651, 6.541, 0.615], [7.48, 0.046, 3.556], [2.654, 3.491, 5.011], [12.298, 4.343, 11.135], [8.061, 9.988, 3.297], [8.559, 6.74, 0.898], [5.53, 11.283, 4.896], [10.32, 2.479, 0.537], [8.288, 7.612, 6.673], [8.74, 11.99, 11.196], [9.439, 4.736, 8.217], [2.083, 4.178, 12.358], [3.402, 13.694, 9.632], [5.339, 13.383, 0.981], [4.549, 10.947, 8.565], [9.905, 13.127, 5.915], [1.226, 10.952, 8.199], [12.682, 12.202, 4.288], [1.352, 6.216, 4.135], [6.22, 10.014, 0.556], [12.062, 9.338, 7.55], [11.344, 9.344, 2.659], [8.094, 11.113, 8.095], [5.606, 5.988, 12.828], [11.158, 0.848, 11.292], [0.499, 9.577, 4.516], [4.89, 2.754, 0.124], [13.769, 1.527, 5.976]]}}, "run_times": ["melt and quench on a learned NEP in LAMMPS, and an anneal on PET-MAD-S 1.6, 6 runs (98 to 102 atoms): 1,375 to 1,909 s each on 4 vCPUs (AMD EPYC).", "r²SCAN+rVV10 relaxation in VASP, 6 runs (98 to 102 atoms): 289 to 2,028 s each on 16 vCPUs (AMD EPYC, Intel Xeon).", "r²SCAN response to a field in VASP, 3 runs (98 to 102 atoms): 1,250 to 2,614 s each on 16 vCPUs (AMD EPYC).", "r²SCAN+rVV10 force constants in VASP, 3 runs (98 to 102 atoms): 585 to 1,014 s each on 16 vCPUs (AMD EPYC).", "r²SCAN+rVV10 elastic constants in VASP, 6 runs (98 to 102 atoms): 643 to 1,261 s each on 16 vCPUs (AMD EPYC, Intel Xeon).", "HSE06 levels in VASP, 4 runs (98 to 102 atoms): 165 to 289 s each on 16 vCPUs (AMD EPYC, Intel Xeon).", "r²SCAN optical spectrum in VASP, 4 runs (98 to 102 atoms): 806 to 880 s each on 16 vCPUs (AMD EPYC).", "r²SCAN response to a field in VASP, with no result: 110 s on 16 vCPUs (AMD EPYC)."]}